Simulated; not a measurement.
{"formula": "Cu3O4", "space_group": "P2_1/c", "property": "magnetic moments under pressure", "method": {"name": "r²SCAN, from cells of slightly less and more volume with the shape and atoms relaxed, at 0 K", "program": "dft", "known_error": "In our tests of r²SCAN on three strongly magnetic metals, the net moment's fall with pressure was within 12% of the measured one in two of them, but three times too small in YFe₂, and in 29 crystals whose d ln m/d ln V was 1 or more, another meta-GGA found no magnetic order in half, and typically differed by a factor of two in the rest."}, "notes": ["The remaining notes are on the crystal's structure and ground state.", "Without a U, r²SCAN can turn an insulating oxide or halide with moments into a metal.", "r²SCAN can give a metal moments that are too large, or that the real one lacks, and can choose the wrong order."], "caution": "Some of these results are doubtful; see the notes after them.", "values": {"log_moment_slope_with_log_volume": -2.82, "hydrostatic_bulk_modulus_GPa": 85.5}, "structure": {"cell": {"a": 3.369, "b": 8.438, "c": 5.153, "beta": 104.47}, "sites": [["Cu", "2a", 0, 0, 0], ["Cu", "4e", 0.302, 0.1418, 0.5516], ["O", "4e", 0.0676, 0.1912, 0.8338], ["O", "4e", 0.4671, 0.0428, 0.2707]], "relaxed_in": "r²SCAN", "starting_structure": "a guess, made by putting other elements into another crystal's structure, and relaxing or resizing it with learned potentials"}, "ground_state": {"method": "r²SCAN", "program": "dft", "energy_above_hull_meV_per_atom": 0, "magnetic_order": "ferromagnetic", "kind_of_order_is_decided_in_this_method": false}, "notes_on_the_results": {"notes": ["With 2% less and more volume (steps of 0.02 in ln V), and the shape and atoms relaxed, in the same magnetic order, the pressure changes by +1.82 and −1.60 GPa, which is a bulk modulus of 85.5 GPa. Each 1% of volume changes a by 0.86%, b by −0.05% and c by 0.12%, and the angles too.", "The integral of the spin density's size, which is 0.12 μB per atom, changes by +4.89% when squeezed and by −6.39% when stretched, so d ln m/d ln V is −2.82. The net moment changes by +0.038 and −0.049 μB per formula unit.", "Its elastic constants didn't settle whether the structure is mechanically stable, and these results are for it with its symmetry kept.", "The remaining notes are on the crystal's structure and ground state.", "The magnetic order is undecided, since the lowest states are too close to rank with confidence."]}, "run_times": {"this_property": ["r²SCAN relaxation in a fixed cell, 7 runs (14 atoms, 650 k-points, spin-polarised): from 44 s (2 steps) to 82 s (4 steps) on 16 vCPUs (AMD EPYC), summing to 7.3 min."]}}